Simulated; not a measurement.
{"formula": "MnNi12Ge3", "space_group": "P4/mmm", "property": "magnetic ground state among collinear orders", "method": {"name": "r²SCAN", "program": "dft", "known_error": "On metals of V to Ni other than oxides and halides in our tests, it told rightly whether a magnet has a net moment or is an antiferromagnet in 82 of 96, made strong magnets' net moments 14% too large on average, and gave moments to 13 of 22 that have no magnetic order. Its competing phases and elements may have used any of our builds. Put on one zero, their energies agreed within 0.13 meV per atom in nine of ten, but about one magnetic run in fifty ended in another state."}, "notes": ["The moments are spins alone, and a site's is that within a sphere whose radius is about 0.4 of its atom's shortest bond.", "A label such as Ni1 counts that element's sites, in the structure's order.", "Moments that are too large can reverse the polarisation's sign, as they do in iron.", "In our tests r²SCAN made most magnetic metals' net moments too large, a few by over half. A weak moment can be several times too large, and even a large one may not be real."], "caution": "Some of these results are doubtful; see the notes after them.", "values": {"magnetic_order": "ferromagnetic", "kind_of_order_is_decided_in_this_method": false, "net_moment_μB_per_formula_unit": 7.2, "magnetisation_T": 0.47, "site_moments_μB": {"Mn": 3.6, "Ni1": 0.71, "Ni2": 0.13, "Ni3": 0.29, "Ni4": 0.52, "Ni5": 0.15}, "spin_polarisation_at_fermi_level_percent": -54, "list_of_orders": [{"order": "parallel spins", "energy_meV_per_magnetic_atom": 0}, {"order": "spins opposed in none of the Mn–Mn pairs at 3.54 Å, none at 5.01 Å and all at 14.15 Å", "energy_meV_per_magnetic_atom": 1.8}, {"order": "spins opposed in 1/4 of the Mn–Mn pairs at 3.54 Å, half at 5.01 Å and none at 14.15 Å", "energy_meV_per_magnetic_atom": 40}, {"order": "spins opposed in half of the Mn–Mn pairs at 3.54 Å, half at 5.01 Å and all at 14.15 Å", "energy_meV_per_magnetic_atom": 54}, {"order": "spins opposed in all of the Mn–Mn pairs at 3.54 Å, none at 5.01 Å and all at 14.15 Å", "energy_meV_per_magnetic_atom": 57}]}, "structure": {"cell": {"a": 3.541, "c": 14.15}, "sites": [["Mn", "1a", 0, 0, 0], ["Ni", "1c", 0.5, 0.5, 0], ["Ni", "1d", 0.5, 0.5, 0.5], ["Ni", "2h", 0.5, 0.5, 0.252], ["Ni", "4i", 0, 0.5, 0.1259], ["Ni", "4i", 0, 0.5, 0.3751], ["Ge", "1b", 0, 0, 0.5], ["Ge", "2g", 0, 0, 0.249]], "relaxed_in": "r²SCAN", "starting_structure": "a calculated one from the Alexandria database"}, "ground_state": {"method": "r²SCAN", "program": "dft", "energy_above_hull_meV_per_atom": 12}, "notes_on_the_results": {"notes": ["By their coarse meshes of k-points, the list's energies can be several meV off.", "The polarisation is averaged over about 0.1 eV, and is negative since it favours the minority spin.", "The magnetic order is undecided, since the lowest states are too close to rank with confidence. One of them has opposed spins and no net moment, and the values are for another.", "This is the lowest state found from nine collinear starts. The list's distances and energies, per magnetic atom, are from rougher runs with fewer k-points, on the structure relaxed from parallel spins. With the full k-points, and relaxed only where that promised a gain, the best other state lies 1.8 meV per magnetic atom higher. The list leaves out further states, from +57 up. The atoms that count as magnetic here are all of the Mn and 5/12 of the Ni."]}}